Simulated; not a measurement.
{"formula": "Cd4SiS6", "space_group": "Cc", "property": "Seebeck coefficient against doping and temperature", "of": {"carriers": "electrons"}, "method": {"name": "Boltzmann equation at a constant relaxation time, on r²SCAN's bands with spin–orbit coupling", "program": "The DFT code and BoltzTraP2 26.3.1", "known_error": "In our only tests with gaps over 1 eV in r²SCAN, on three oxides and TiCoSb, whose gaps reach 2.2 eV, it fell short of all 14 measured coefficients, typically by a third. Our checks add no k-points between the lines that a note describes, so a value can occasionally be off by several times what they show, above all where many bands cross near an edge, as in a supercell."}, "notes": ["Each mass is that of one parabolic band with as many electrons and the same conductivity or Seebeck coefficient.", "The values without an axis are for grains of all orientations side by side. In so low a symmetry the axes are the conductivity's principal ones, which are found anew at each doping and temperature.", "While one sign of carrier conducts, the coefficient depends on how the relaxation time changes with energy, and not on its length. The second set of values has scattering in proportion to the density of states, which in doped crystals missed measurements by more, nearly always falling short, and sometimes had the wrong sign.", "The highest power factor is sought among the dopings of 10¹⁷ to 10²¹ per cm³ that give the coefficient the carriers' own sign, and leave the Fermi level within 0.5 eV of the gap.", "Doping only moves the Fermi level in the static crystal's bands, which is crude at 10²¹ per cm³. Phonon drag and polarons are left out, and whether the crystal can be so doped or so heated isn't calculated.", "The remaining notes are on the crystal's structure and ground state.", "The gap in r²SCAN is typically 20 to 30% too narrow, by our tests."], "caution": "Some of these results are doubtful; see the notes after them.", "structure": {"cell": {"a": 12.432, "b": 7.097, "c": 12.457, "beta": 110.54}, "sites": [["Cd", "4a", 0, 0.0774, 0], ["Cd", "4a", 0.1319, 0.3023, 0.3446], ["Cd", "4a", 0.3167, 0.3879, 0.6926], ["Cd", "4a", 0.3441, 0.1056, 0.0043], ["Si", "4a", 0.0674, 0.23, 0.7549], ["S", "4a", 0.1116, 0.4719, 0.6768], ["S", "4a", 0.1373, 0.0131, 0.2068], ["S", "4a", 0.1405, 0.2703, 0.9354], ["S", "4a", 0.3222, 0.2485, 0.507], ["S", "4a", 0.3863, 0.2617, 0.2031], ["S", "4a", 0.4485, 0.2707, 0.8862]], "relaxed_in": "r²SCAN", "starting_structure": "a measured one from the Crystallography Open Database"}, "values": {"net_doping_per_cm3": [1e+18, 1e+19, 1e+20, 1e+21], "seebeck_coefficient_microvolt_per_K": {"300 K": [-303, -128, -35, null], "600 K": [-394, -205, -68, null], "900 K": [-450, -257, -99, null]}, "seebeck_coefficient_with_scattering_by_density_of_states_microvolt_per_K": {"300 K": [-256, -90, -15, null], "600 K": [-342, -156, -32, null], "900 K": [-393, -202, -52, null]}, "seebeck_coefficient_by_axis_microvolt_per_K": {"best conducting": {"300 K": [-303, -128, -35, null], "600 K": [-394, -205, -68, null], "900 K": [-450, -257, -99, null]}, "second": {"300 K": [-303, -128, -35, null], "600 K": [-394, -205, -68, null], "900 K": [-450, -257, -99, null]}, "third": {"300 K": [-303, -128, -34, null], "600 K": [-394, -205, -68, null], "900 K": [-449, -256, -99, null]}}, "conductivity_over_relaxation_time_1e18_per_ohm_m_s": {"300 K": [0.12, 1.2, 9.5, null], "600 K": [0.11, 1.1, 9.3, null], "900 K": [0.11, 1.0, 9.0, null]}, "conductivity_over_relaxation_time_by_axis_1e18_per_ohm_m_s": {"best conducting": {"300 K": [0.12, 1.2, 9.9, null], "600 K": [0.12, 1.1, 9.7, null], "900 K": [0.11, 1.1, 9.4, null]}, "second": {"300 K": [0.12, 1.2, 9.5, null], "600 K": [0.11, 1.1, 9.3, null], "900 K": [0.11, 1.0, 9.0, null]}, "third": {"300 K": [0.12, 1.1, 9.1, null], "600 K": [0.11, 1.1, 8.9, null], "900 K": [0.1, 1.0, 8.6, null]}}, "fermi_level_above_the_conduction_band_bottom_eV": {"300 K": [-0.02, 0.06, 0.3, null], "600 K": [-0.1, 0.03, 0.29, null], "900 K": [-0.21, -0.02, 0.28, null]}, "conductivity_mass_in_electron_masses": {"300 K": [0.23, 0.24, 0.3, null], "600 K": [0.25, 0.26, 0.3, null], "900 K": [0.27, 0.27, 0.31, null]}, "seebeck_mass_in_electron_masses": {"300 K": [0.22, 0.23, 0.25, null], "600 K": [0.23, 0.23, 0.25, null], "900 K": [0.24, 0.24, 0.26, null]}, "highest_power_factor_over_relaxation_time_1e10_W_per_m_K2_s": {"300 K": 1.9, "600 K": 5.2, "900 K": 9.3}, "doping_at_that_power_factor_per_cm3": {"300 K": 9e+18, "600 K": 3e+19, "900 K": 5e+19}, "seebeck_coefficient_at_that_power_factor_microvolt_per_K": {"300 K": -133, "600 K": -137, "900 K": -136}, "gap_of_these_bands_eV": 1.97}, "ground_state": {"method": "r²SCAN", "program": "dft", "energy_above_hull_meV_per_atom": 0, "magnetic_order": "none"}, "notes_on_the_results": {"notes": ["The bands have a gap of 1.97 eV, against a gap of 1.97 eV without spin–orbit coupling.", "Within 0.3 eV of their bottom, the conduction bands have minima at Γ (one valley).", "The sums count the calculated bands' states within 1.2 eV of the band edges, with BoltzTraP2's limit on the Fermi function's argument (fd._FD_XMAX) set to 60. For the second set, our script finds the mean squared velocity at each energy in bins of 0.005 meV, on up to eight randomly shifted k-meshes.", "BoltzTraP2 interpolated the bands from 339 k-points that symmetry leaves distinct, and misses further points near the edges by about 1 meV. The crystal's lattice planes lie up to 11.7 Å apart, so each k-point near a band edge was put on a line of 12 across the zone, at right angles to those planes. As a check, the sums were repeated with lines of half as many, and with a Fourier series that is smoother from one line to the next, each time with other random shifts. That changes the given tables of Seebeck coefficients and conductivities by 4% or less, with a coefficient's size taken as at least 86 μV/K and at most 500.", "A null Seebeck coefficient at one doping is where the Fermi level would lie over 0.5 eV beyond the gap, which wasn't calculated."]}, "run_times": {"this_property": ["r²SCAN+SOC single point with band energies, 3 runs (22 atoms, 24 k-points): from 94 s (bands at 25 k-points) to 3.9 min (bands at 32 k-points) on 16 vCPUs (Intel Xeon), summing to 7.8 min.", "r²SCAN+SOC single point with band energies, 2 runs (22 atoms, 24 k-points): 4.5 min (bands at 122 k-points) and 8.5 min (bands at 123 k-points) on 16 vCPUs (Intel Xeon).", "BoltzTraP2, band interpolation and Boltzmann transport, 3 runs (22 atoms, 28 bands): from 16 s (339 irreducible k-points) to 18 s (234 irreducible k-points) on 4 vCPUs (AMD EPYC), summing to 50 s.", "BoltzTraP2, band interpolation and search for valleys (22 atoms, 28 bands, 100 irreducible k-points): 4 s on 4 vCPUs (Intel Xeon).", "Together these used 5.6 vCPU-hours."]}}